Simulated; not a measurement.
{"formula": "LaMg2NbN4", "space_group": "Pmn2_1", "property": "point defect", "of": {"defect": "Co on Mg's site"}, "method": {"name": "HSE06 supercell at one k-point, with the atoms held where r²SCAN left them after a search in PBEsol, and corrected for its size", "program": "VASP 6.6.1, with our DFT code for the band gap and the permittivities, and pydefect 0.10.1 for the correction", "known_error": "Twelve levels of V to Ni in five semiconductors, none an oxide or halide, lay 0.2 eV too near the valence band on average and up to 0.75."}, "notes": ["Charges from +3 to −3 were calculated, in a supercell of 64 atoms whose images lie 10.9 Å apart. There, at one mean-value k-point, away from Γ, VASP relaxed 39 defect structures with PBEsol, and then, with r²SCAN, the best at each charge that the defect held. A relaxation stops, often at its first step in the second functional, once it is predicted to gain under 4 meV more in the first or 8 meV in the second, and that gain is counted. One that runs out of steps may have up to 50 meV left. The size correction (after Kumagai and Oba) uses a static permittivity of 11.6 to 15.5 by axis.", "Only the nearest neighbours are listed, so longer bonds may be left out.", "The remaining notes are on the crystal's structure and ground state.", "The gap in r²SCAN is typically 20 to 30% too narrow, by our tests."], "caution": "Some of these results are doubtful; see the notes after them.", "values": {"host_band_gap_eV": 3.5, "stable_charges": [2, 1, 0, -1], "transition_levels": [{"charges": "+2/+1", "above_valence_band_eV": 0.1, "below_conduction_band_eV": 3.4}, {"charges": "+1/0", "above_valence_band_eV": 0.82, "below_conduction_band_eV": 2.69}, {"charges": "0/-1", "above_valence_band_eV": 2.93, "below_conduction_band_eV": 0.58}]}, "structure": {"cell": {"a": 7.4, "b": 5.938, "c": 5.465}, "sites": [["La", "2a", 0, 0.1776, 0], ["Mg", "4b", 0.2493, 0.3316, 0.4846], ["Nb", "2a", 0, 0.8056, 0.4797], ["N", "2a", 0, 0.1352, 0.5322], ["N", "2a", 0, 0.786, 0.1245], ["N", "4b", 0.2162, 0.6608, 0.6055]], "relaxed_in": "r²SCAN", "starting_structure": "a calculated one from the Alexandria database"}, "ground_state": {"method": "r²SCAN", "program": "our DFT code", "energy_above_hull_meV_per_atom": 10, "magnetic_order": "none"}, "notes_on_the_results": {"notes": ["VASP then ran HSE06 on seven of the defect's structures and on the perfect cell, with the atoms held. Those are the states that were stable in r²SCAN or might become so, with any other spin that lay lowest in PBEsol but that neither of the two could hold, and the hybrid hasn't tested any other charge. The valence-band top is the perfect cell's highest level, moved by r²SCAN's step from its k-point to the true top, and the gap of 3.5 eV is HSE06's by our DFT code.", "As the Fermi level rises through the gap, the defect's charge goes from +2 to +1, then 0, then −1. (+2/+1) lies 0.10 eV above the valence-band top and 3.40 eV below the conduction-band bottom. (+1/0) lies 0.82 eV above the valence-band top and 2.69 eV below the conduction-band bottom. (0/−1) lies 2.93 eV above the valence-band top and 0.58 eV below the conduction-band bottom.", "Counting from the valence-band top, the study from r²SCAN's energies, in the same gap, has (+2/+1) at 0.67 eV; (+1/0) at 1.27 eV; (0/−1) at 2.63 eV.", "At a charge of +1, with four unpaired electrons and 78% of the atoms' spin on one Co, it has 4 N at 1.91 to 2.02 Å, where Mg had 4 N at 2.08 to 2.20 Å. At a charge of 0, with three unpaired electrons and 91% of the atoms' spin on one Co, it has 4 N at 2.01 to 2.14 Å, where Mg had 4 N at 2.08 to 2.20 Å. At a charge of +2, with five unpaired electrons and 67% of the atoms' spin on one Co, it has 4 N at 1.87 to 1.99 Å, where Mg had 4 N at 2.08 to 2.20 Å. At a charge of −1, with two unpaired electrons and 94% of the atoms' spin on one Co, it has 3 N at 1.89 to 2.10 Å, where Mg had 4 N at 2.08 to 2.20 Å (of which 1 N is now 3.24 Å away), and lies 0.7 Å off the site.", "Where Co has a partly filled d or f shell, its levels are less sure, since its structures and spins come from semilocal functionals, and a hybrid too can misplace such a shell. Much of the conduction-band bottom lies on La, whose 4f levels r²SCAN misplaces, so the defect's levels are less sure than usual. That near the valence-band top, and at so high a charge, (+2/+1) may not lie in the gap at all, given the error of the correction for the cell's size.", "HSE06 often makes so wide a gap too narrow, by a few tenths of an eV or, in the widest, by over 2 eV, so levels may lie further from one edge or both than is given, and one just inside the true gap may be missed."]}, "run_times": {"this_property": ["Our DFT code, r²SCAN single point (16 atoms, 36 k-points): 10 s on 4 vCPUs (AMD EPYC).", "Our DFT code, HSE06 single point with band energies (16 atoms, 54 k-points, bands at 2 k-points): 1.7 min on 16 vCPUs (Intel Xeon).", "Our DFT code, r²SCAN single point with band energies (16 atoms, 72 k-points, bands at 4 k-points): 28 s on 4 vCPUs (Intel Xeon).", "Our DFT code, r²SCAN DFPT Γ-point phonons, permittivity and Born charges with their ground state (16 atoms, 36 k-points, further k-points of its own for the field's response): 41 s on 16 vCPUs (Intel Xeon).", "pydefect, finite-size charge corrections, 47 runs: 1 to 4 s each on 4 vCPUs, summing to 1.9 min.", "Its runs, timed or not, include those on the perfect crystal, and the semilocal search for the defect's structures."]}}